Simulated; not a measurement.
{"formula": "AgAs2O6", "space_group": "C2/m", "property": "band gap and magnetic moments under pressure", "method": {"name": "r²SCAN, from cells of slightly less and more volume with the shape and atoms relaxed, at 0 K", "program": "dft", "known_error": "In our tests of r²SCAN on nine mostly stiff crystals without moments, the gap's dE/d ln V was on average 1.0 eV from the measured one and its dE/dP 7 meV per GPa, though a soft crystal's error per GPa can be many times that, and those tests say nothing of a magnet's slopes."}, "notes": ["The remaining notes are on the crystal's structure and ground state.", "r²SCAN can choose the wrong magnetic order, or give one to a crystal that really has none."], "caution": "Some of these results are doubtful; see the notes after them.", "structure": {"cell": {"a": 4.834, "b": 8.463, "c": 4.86, "beta": 95.47}, "sites": [["Ag", "2a", 0, 0, 0], ["As", "4h", 0, 0.3299, 0.5], ["O", "4i", 0.3567, 0, 0.2917], ["O", "8j", 0.2088, 0.1877, 0.7113]], "relaxed_in": "r²SCAN", "starting_structure": "a calculated one, made by putting other elements into a structure from the Materials Project or the Crystallography Open Database and relaxing it with the learned potential PET-OMat"}, "values": {"gap_slope_with_pressure_meV_per_GPa": -5.5, "gap_slope_with_log_volume_eV": 0.68, "least_direct_gap_slope_with_log_volume_eV": 0.35, "log_moment_slope_with_log_volume": -0.47, "hydrostatic_bulk_modulus_GPa": 124}, "ground_state": {"method": "r²SCAN", "program": "dft", "energy_above_hull_meV_per_atom": 7, "band_gap_eV": 0.19, "magnetic_order": "antiferromagnetic", "kind_of_order_is_decided_in_this_method": false}, "notes_on_the_results": {"notes": ["With 1% less and more volume (steps of 0.01 in ln V), and the shape and atoms relaxed, in the same magnetic order, the pressure changes by +1.28 and −1.20 GPa, which is a bulk modulus of 124 GPa. Each 1% of volume changes a by 0.14%, b by 0.20% and c by 0.68%, and the angles too.", "The r²SCAN gap changes by −7 meV when squeezed and by +6 meV when stretched, so dE/d ln V is 0.68 eV and dE/dP is −5.5 meV per GPa.", "The least direct gap changes by −4 meV when squeezed and by +3 meV when stretched, so its dE/d ln V is 0.35 eV and its dE/dP is −2.9 meV per GPa.", "The integral of the spin density's size, which is 0.10 μB per atom, changes by +0.45% when squeezed and by −0.49% when stretched, so d ln m/d ln V is −0.47.", "In this method a strain lowers the structure's energy, so it is mechanically unstable, and these results are for it with its symmetry kept.", "A slope of under 1 eV in the volume is within the method's error, so even its sign is unsure.", "The remaining notes are on the crystal's structure and ground state.", "The crystal's relaxation began in space group P-31m with 9 atoms in the primitive cell, and didn't keep that symmetry.", "The crystal lies 7 meV per atom above another structure of this formula, one from our own calculations in space group C2/c.", "The magnetic order is undecided, since the states that were compared may fill their orbitals differently.", "Against the structure on which the magnetic orders were first compared, the lowest one's relaxation strains the crystal by up to 5.0% and shifts atoms by up to 0.10 Å.", "Without a U, the gap in r²SCAN of a compound with moments on an open d shell can be several times too narrow."]}, "run_times": {"this_property": ["r²SCAN relaxation in a fixed cell, 7 runs (18 atoms, 196 k-points, spin-polarised): from 14 s (1 step) to 34 s (5 steps) on 16 vCPUs (AMD EPYC), summing to 2.9 min.", "r²SCAN single point with band energies, 3 runs (18 atoms, 196 k-points, bands at 189 k-points, spin-polarised): 24 to 38 s each on 16 vCPUs (AMD EPYC), summing to 89 s.", "Together these used 70 vCPU-minutes."]}}